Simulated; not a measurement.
{"formula": "Hf3Pt12Au", "space_group": "P4/mmm", "property": "relaxed structure and formation energy", "method": {"name": "r²SCAN", "program": "our DFT code", "known_error": "On alloys and other crystals with few anions or none in our tests, it missed measured formation enthalpies by 0.05 eV per atom and volumes by 1.5% on average. Its competing phases and elements may have used any of our builds. Put on one zero, their energies agreed within 0.13 meV per atom in nine of ten, but about one magnetic run in fifty ended in another state."}, "notes": ["A learned potential took the relaxation's first steps, and DFT finished it. No distortion of lower symmetry was looked for, except any that an order of spins or orbitals brings, so the crystal may be unstable against one.", "The values with spin–orbit coupling rest on a further run, with no atom moved. All the others leave it out. In our tests on six compounds, our DFT code and VASP differed by 0.01 eV per atom on average in the coupling's effect on the formation energy.", "The hull is built from a list of measured and predicted phases of these elements, in the same method. Most of those were relaxed by a learned potential and then loosely by DFT, which in a few left the potential's cell as it was.", "In our tests the cohesive energies of 22 transition metals missed by 0.4 eV per atom on average, and a compound carries its elements' errors in proportion.", "The states at the Fermi level are averaged over about 0.1 eV.", "A label such as Hf1 counts that element's sites, in the structure's order.", "The formation energy is relative to hcp Hf, fcc Pt and fcc Au.", "Our list of phases has no other structure of this formula, so none was compared."], "structure": {"cell": {"a": 3.997, "c": 16.051}, "sites": [["Hf", "1a", 0, 0, 0], ["Hf", "2g", 0, 0, 0.254], ["Pt", "1c", 0.5, 0.5, 0], ["Pt", "1d", 0.5, 0.5, 0.5], ["Pt", "2h", 0.5, 0.5, 0.2479], ["Pt", "4i", 0, 0.5, 0.1241], ["Pt", "4i", 0, 0.5, 0.3714], ["Au", "1b", 0, 0, 0.5]], "relaxed_in": "r²SCAN", "before_relaxation": {"source": "a guess, made by putting other elements into another crystal's structure, and relaxing or resizing it with learned potentials", "space_group": "P4/mmm", "cell": {"a": 4.004, "c": 16.001}, "sites": [["Hf", "1a", 0, 0, 0], ["Hf", "2g", 0, 0, 0.2538], ["Pt", "1c", 0.5, 0.5, 0], ["Pt", "1d", 0.5, 0.5, 0.5], ["Pt", "2h", 0.5, 0.5, 0.2483], ["Pt", "4i", 0, 0.5, 0.1242], ["Pt", "4i", 0, 0.5, 0.3718], ["Au", "1b", 0, 0, 0.5]]}}, "values": {"formation_energy_eV_per_atom": -0.873, "energy_above_hull_meV_per_atom": 6, "cohesive_energy_eV_per_atom": 6.54, "band_gap_eV": 0.0, "states_at_fermi_level_per_eV_per_atom": 0.52, "unenhanced_sommerfeld_coefficient_mJ_per_K2_per_mol_of_atoms": 1.22, "density_g_per_cm3": 19.9, "volume_Å3_per_atom": 16.03, "magnetic_order": "none", "formation_energy_with_spin_orbit_eV_per_atom": -0.849, "band_gap_with_spin_orbit_eV": 0.0, "states_at_fermi_level_with_spin_orbit_per_eV_per_atom": 0.49, "dimensions_of_bonding": 3, "is_polar": false, "nearest_neighbours_Å": {"Hf–Pt": 2.75, "Pt–Pt": 2.81, "Pt–Au": 2.83}, "neighbours": {"Hf1 and Hf2": "12 Pt at 2.75 to 2.89 Å [cuboctahedron]", "Pt1, Pt3 and Pt4": "8 Pt at 2.81 to 2.83 Å and 4 Hf at 2.82 to 2.89 Å [cuboctahedron]", "Pt2": "4 Au at 2.83 Å and 8 Pt at 2.87 Å [cuboctahedron]", "Pt5": "2 Hf at 2.75 Å, 8 Pt (2 at 2.81, 4 at 2.83 and 2 at 2.87 Å) and 2 Au at 2.87 Å [cuboctahedron]", "Au": "12 Pt (4 at 2.83 and 8 at 2.87 Å) [cuboctahedron]"}, "shortest_distances_of_other_pairs_Å": {"Hf–Au": 3.95, "Hf–Hf": 4.0, "Au–Au": 4.0}, "lowest_mixture_of_other_formulas": [{"formula": "HfPt3", "space_group": "P6_3/mmc", "share_of_atoms": 0.6, "formation_energy_eV_per_atom": -1.15, "structure_is_from": "the Materials Project"}, {"formula": "HfPt8", "space_group": "I4/mmm", "share_of_atoms": 0.338, "formation_energy_eV_per_atom": -0.561, "structure_is_by_analogy": true}, {"formula": "Au", "share_of_atoms": 0.062}], "energy_above_that_mixture_meV_per_atom": 6}, "notes_on_the_results": {"notes": ["The relaxed crystal is itself among the listed phases, one built by analogy with a form of Hf₃Pt₁₂Cu.", "No lower state came from starting with parallel or opposed spins."]}, "run_times": {"relaxation_and_ground_state": ["The learned potential PET-MAD, first guess at the structure, which DFT may not use (16 atoms): 14 s on 4 vCPUs (AMD EPYC).", "Our DFT code, r²SCAN single point, 5 runs (16 atoms): from 19 s (243 k-points, light settings) to 45 s (256 k-points, light settings) on 4 vCPUs (Intel Xeon), summing to 2.8 min.", "Our DFT code, r²SCAN single point, 7 runs: from 13 s (16 atoms, 243 k-points, spin-polarised, light settings) to 2.0 min (32 atoms, 128 k-points, spin-polarised, light settings) on 16 vCPUs, summing to 5.0 min.", "Our DFT code, r²SCAN relaxation, 2 runs (16 atoms, 5 steps): 18 s (243 k-points) and 83 s (864 k-points) on 16 vCPUs (Intel Xeon).", "Our DFT code, r²SCAN single point with band energies (16 atoms, 196 k-points, bands at 111 k-points): 25 s on 16 vCPUs (Intel Xeon).", "Our DFT code, r²SCAN single point with density of states (16 atoms, 98 k-points, 784-point k-mesh for the density of states): 10 s on 16 vCPUs (AMD EPYC).", "Our DFT code, r²SCAN+SOC single point with density of states (16 atoms, 98 k-points, 784-point k-mesh for the density of states): 40 s on 16 vCPUs (AMD EPYC).", "Together these used 2.3 vCPU-hours."]}}